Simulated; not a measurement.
{"formula": "GdOsRhSi2", "space_group": "I-4m2", "property": "Bader charges", "method": {"name": "r²SCAN, with Bader's analysis of the density", "program": "our DFT code", "known_error": "In our tests on over 100 crystals, our DFT code's and VASP's mean charges of an element differed by 0.01 e in the median, and by about 0.3 e at most, in perchlorates, where our DFT code's match a calculation with all the electrons."}, "notes": ["A Bader charge is not an oxidation state: in a salt it's usually smaller, and in an alloy it also counts how the atoms share the space.", "Our own script averages the atoms' charges, and gives any maximum of the density on a bond between two like atoms of a non-metal or metalloid to those atoms.", "Electrons between the atoms, as in an electride, count as an atom's unless the density has a maximum there.", "The values leave out spin–orbit coupling.", "The remaining notes are on the crystal's structure and ground state.", "r²SCAN can choose the wrong magnetic order in a metal."], "structure": {"cell": {"a": 4.127, "c": 9.787}, "sites": [["Gd", "2a", 0, 0, 0], ["Os", "2c", 0, 0.5, 0.25], ["Rh", "2d", 0, 0.5, 0.75], ["Si", "4e", 0, 0, 0.3719]], "relaxed_in": "r²SCAN", "starting_structure": "a calculated one from the Open Quantum Materials Database"}, "values": {"mean_charges_e": {"Gd": 1.67, "Os": -1.63, "Rh": -1.03, "Si": 0.5}, "mean_basin_volumes_Å3": {"Gd": 16.4, "Os": 22.2, "Rh": 18.6, "Si": 13.1}}, "ground_state": {"method": "r²SCAN", "program": "our DFT code", "energy_above_hull_meV_per_atom": 0, "magnetic_order": "antiferromagnetic"}, "run_times": {"this_property": ["Our DFT code, r²SCAN single point with Bader charges (10 atoms, 576 k-points, spin-polarised): 57 s on 16 vCPUs (AMD EPYC)."]}}